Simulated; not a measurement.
{"formula": "InAlTe3", "space_group": "P2_1/c", "property": "band gap", "method": {"name": "HSE06, without phonons or spin–orbit coupling, but for the values that name the coupling", "program": "dft", "known_error": "In our tests on 150 semiconductors to which it gave 1 to 4 eV, HSE06 missed the measured gap by 0.3 eV on average, and was up to about 1 eV too narrow in ionic ones."}, "notes": ["HSE06's band edges were sought on its k-mesh, at points where the ground state's bands lie at or near their edges, and where its own levels pointed to a narrower gap. So a place that symmetry doesn't fix is usually taken from those bands, and is only rough.", "The change that spin–orbit coupling makes to the gap is from HSE06 made self-consistent with it.", "In our tests on 16 gaps under 4 eV, HSE06 with the coupling was 0.2 eV narrower than measured on average, and it can be 1 eV narrower in an ionic crystal.", "Coordinates of k are in the reciprocal axes of the conventional cell."], "caution": "The crystal's structure or ground state is in some doubt; see the notes after the results.", "values": {"band_gap_eV": 1.31, "gap_type": "indirect", "valence_top_at": "near k = (0, 0.2, 0)", "conduction_bottom_at": "Γ", "least_direct_gap_eV": 1.36, "least_direct_gap_at": "near k = (0, 0.07, 0)", "band_gap_with_spin_orbit_eV": 1.14, "gap_type_with_spin_orbit": "direct, or nearly so", "least_direct_gap_with_spin_orbit_eV": 1.14}, "structure": {"cell": {"a": 7.444, "b": 8.14, "c": 13.379, "beta": 123.32}, "sites": [["In", "4e", 0.074, 0.2452, 0.4971], ["Al", "4e", 0.2849, 0.5317, 0.859], ["Te", "4e", 0.0975, 0.0447, 0.6772], ["Te", "4e", 0.2728, 0.547, 0.661], ["Te", "4e", 0.4464, 0.2485, 0.4815]], "relaxed_in": "r²SCAN+rVV10", "starting_structure": "a calculated one from the Alexandria database"}, "ground_state": {"method": "r²SCAN+rVV10", "program": "dft", "energy_above_hull_meV_per_atom": 33, "band_gap_eV": 0.93, "band_gap_with_spin_orbit_eV": 0.79, "magnetic_order": "none"}, "notes_on_the_results": {"notes": ["At their nearest, the two edges' k-points lie 0.15 Å⁻¹ apart.", "The remaining notes are on the crystal's structure and ground state.", "Another structure of this formula, one from our own calculations in space group Cc, lies 32 meV per atom below the crystal."]}, "run_times": {"this_property": ["HSE06 single point with band energies (20 atoms, 18 k-points, bands at 10 k-points): 52 s on 32 vCPUs (Intel Xeon).", "HSE06 single point with band energies (20 atoms, 8 k-points, bands at 2 k-points): 40 s on 16 vCPUs (Intel Xeon).", "HSE06+SOC single point with band energies (20 atoms, 8 k-points, bands at 2 k-points): 3.4 min on 32 vCPUs (Intel Xeon).", "Together these used 2.5 vCPU-hours."]}}